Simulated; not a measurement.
{"formula": "BaSi(AsO4)2", "space_group": "C2/m", "property": "orbital make-up of the electronic states", "method": {"name": "r²SCAN, with Löwdin's projections of the states", "program": "our DFT code", "known_error": "In our tests on 61 crystals, our DFT code and VASP agreed within 0.05 eV on a centre and 1 point on a share nine times in ten, but another choice of orbitals often changes a share by 10 to 60% of itself, and typically moves a centre by 0.1 eV, or by 0.3 for an early metal's d and 0.7 for a metal's p."}, "notes": ["Our DFT code projects the states on free atoms' orbitals, made orthogonal by Löwdin's method, and our own script averages over energy, so counts and shares are approximate.", "A shell's centre is the mean energy of the middle 80% of its filled states, over all its element's atoms, and its marks are the means around their 10% and 90% points. Its count includes its share of the bonds, so a formally empty shell has one too.", "What a shell has below the lowest energy that is counted, as in the 2s bands of N, O and F, is left out, so its count can be short.", "Energies are from the valence-band top, and states are counted down to −12 eV, or −17 for Ba 5p and As 4s. A shell may have gaps between its marks, so its centre is a mean and needn't be a level. Weight in a distant band can pull a mark far out, and the centre too.", "The shares of the highest filled and the lowest empty state are means over any states that are degenerate with them. Those within 0.3 eV can differ, since a flatter band nearby can outweigh that state.", "The empty d shell of Ba is projected on for the shares, and not for the counts.", "The d shell of Ba is wide enough to take in part of the neighbours' states, so its weight in the filled states can be too high.", "These states are calculated without spin–orbit coupling, which would split Ba 5p.", "The remaining notes are on the crystal's structure and ground state.", "The gap in r²SCAN is typically 20 to 30% too narrow, by our tests."], "caution": "Some of these results are doubtful; see the notes after them.", "values": {"filled_shells": {"Ba 5p": {"electrons_per_atom": 6.0, "centre_eV": -10.2, "lower_mark_eV": -10.4, "upper_mark_eV": -9.2}, "Si 3p": {"electrons_per_atom": 0.9, "centre_eV": -6.25, "lower_mark_eV": -9.2, "upper_mark_eV": -3.1}, "As 4s": {"electrons_per_atom": 0.5, "centre_eV": -9.03, "lower_mark_eV": -10.5, "upper_mark_eV": -5.5}, "As 4p": {"electrons_per_atom": 1.2, "centre_eV": -5.03, "lower_mark_eV": -7.5, "upper_mark_eV": -2.4}, "O 2p": {"electrons_per_atom": 5.1, "centre_eV": -2.62, "lower_mark_eV": -7.0, "upper_mark_eV": -0.7}}, "shares_within_0.3_eV_of_the_valence_band_top_percent": {"O 2p": 98, "As 4p": 1, "the rest": 1}, "shares_within_0.3_eV_of_the_conduction_band_bottom_percent": {"As 4s": 23, "O 2p": 21, "Ba 5d": 1, "the rest": 55}, "shares_of_the_highest_filled_state_percent": {"O 2p": 98, "the rest": 1}, "shares_of_the_lowest_empty_state_percent": {"As 4s": 21, "O 2p": 18, "Ba 5d": 1, "the rest": 60}}, "structure": {"cell": {"a": 8.02, "b": 5.197, "c": 7.739, "beta": 94.76}, "sites": [["Ba", "2a", 0, 0, 0], ["Si", "2c", 0, 0, 0.5], ["As", "4i", 0.3687, 0, 0.6878], ["O", "4i", 0.2176, 0, 0.5252], ["O", "4i", 0.3178, 0, 0.8915], ["O", "8j", -0.0062, 0.2377, 0.668]], "relaxed_in": "r²SCAN", "starting_structure": "a calculated one from the Open Quantum Materials Database"}, "ground_state": {"method": "r²SCAN", "program": "our DFT code", "energy_above_hull_meV_per_atom": 42, "magnetic_order": "none"}, "notes_on_the_results": {"notes": ["The highest energy at which Ba 5p holds most of the states is −9.94 eV, with no empty range between that and the next filled states.", "The rest of the states lies in shells that aren't named, such as most elements' outer s, or in no orbital, as between the atoms. At the conduction-band bottom it is so large that the named shells are a poor description. Most metals' empty p shells aren't projected on, so their neighbours' counts and shares take in part of that weight."]}, "run_times": {"this_property": ["Our DFT code, r²SCAN single point with density of states, 2 runs (12 atoms, 144 k-points, 1,352-point k-mesh for the density of states): 19 to 20 s each on 16 vCPUs (AMD EPYC).", "Of these, the runs added for the analysis of the shells (methods run: r²SCAN) used 5.1 vCPU-minutes.", "Of these, the runs added for the analysis of the band edges (methods run: r²SCAN) used 5.3 vCPU-minutes.", "A calculation may also rest on runs that weren't added for it."]}}